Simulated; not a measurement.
{"formula": "NiTiO3", "space_group": "R-3", "property": "a first look at the phonon spectrum and its stability", "method": {"name": "harmonic phonons in a learned potential, starting from the crystal as relaxed in r²SCAN+U (U = 2.4 eV on Ni and 1.4 eV on Ti)", "program": "the learned potential PET-OMat", "settings": {"potential": "PET-OMat"}, "run_in": "PET-OMat", "by_quantity": ["standard entropy: PET-OMat, harmonic, on a structure that the potential relaxed and DFT didn't, at 298 K", "heat capacity: PET-OMat, harmonic, at constant volume, on a structure that the potential relaxed and DFT didn't, at 298 K", "highest phonon at Γ without LO–TO splitting: PET-OMat, harmonic, on a structure that the potential relaxed and DFT didn't"], "in_general": "The potential, and not DFT, relaxes the crystal. Force constants come from moving each atom in a supercell. A potential has no electric fields or spins, so the LO–TO splitting is missing. In PET-MAD, 14 of 217 non-magnetic crystals known at room temperature have imaginary modes, and nine in ten of the stable ones' entropies lie within 8% of measured ones (CRC Handbook; Robie and Hemingway, 1995). The potential gives the forces, and no DFT is run. Our own scripts relax the crystal, and find the force constants and frequencies at the calculated wavevectors. phonopy interpolates, and the scripts sum over its modes."}, "notes": ["Dispersion: every mode's frequency in cm⁻¹ along three lines from Γ, in the reciprocal axes of the conventional cell, up to the wave that doubles the primitive cell. A point with * is interpolated."], "values": {"has_no_imaginary_phonon_by_a_learned_potential": true, "lowest_optical_phonon_at_Γ_(negative_if_imaginary)_by_a_learned_potential_in_cm⁻¹": 182, "highest_phonon_at_Γ_without_the_LO_shift_by_a_learned_potential_in_cm⁻¹": 682, "lowest_phonon_among_the_waves_that_double_the_cell_(negative_if_imaginary)_by_a_learned_potential_in_cm⁻¹": 117, "most_imaginary_phonon_(negative_or_0_if_there_is_none)_by_a_learned_potential_in_cm⁻¹": 0, "top_of_the_phonon_spectrum_by_a_learned_potential_in_cm⁻¹": 745, "mean_phonon_frequency_by_a_learned_potential_in_cm⁻¹": 359, "ratio_of_the_lowest_phonon_gap's_upper_edge_to_its_lower_(1_if_there_is_no_gap)_by_a_learned_potential": 1, "zero-point_energy_by_a_learned_potential_in_meV_per_atom": 66.7, "vibrational_entropy_at_298_K_by_a_learned_potential_in_J/(K·mol_of_atoms)": 17.6, "harmonic_heat_capacity_at_298_K_by_a_learned_potential_in_J/(K·mol_of_atoms)": 19.2}, "structure": {"cell": {"a": 5.042, "c": 13.797}, "sites": [["Ni", "6c", 0, 0, 0.1496], ["Ti", "6c", 0, 0, 0.356], ["O", "18f", 0.0157, 0.7015, 0.2533]], "relaxed_in": "r²SCAN+U (U = 2.4 eV on Ni and 1.4 eV on Ti)", "starting_structure": "a measured one from the Crystallography Open Database"}, "notes_on_the_results": {"notes": ["Harmonic phonons in the learned potential PET-OMat, which learned PBE, from moving each atom in a supercell at least 10 Å across. The potential itself relaxed the crystal, to 10.37 Å³ per atom, and every value here is for that structure, which DFT didn't relax. The potential has no electric fields, so a polar insulator's LO–TO splitting is missing, and the top of its spectrum may be too low. PET-OMat learned the oxides and fluorides of Ni with a Hubbard U. PET-OMat takes no spins as input, and learned mostly from parallel ones.", "Stability: no mode is imaginary at the wavevectors that were calculated, and the interpolation finds none between them, though it can miss a weak instability to a uniform strain.", "At Γ the optical modes are at 182, 218 (×2), 223 (×2), 231, 263, 274 (×2), 280 (×2), 314 (×2), 354, 362, 406 (×2), 446 (×2), 454, 472, 520 (×2), 603 (×2), 667 and 682 cm⁻¹. The whole spectrum's top is 745 cm⁻¹.", "On the zone's boundary, where a wave doubles the cell, the lowest mode at each point is 117 cm⁻¹ at q = (1/2, 0, 1/2), 121 cm⁻¹ at q = (0, 1/2, 1) and 134 cm⁻¹ at q = (0, 0, 3/2). The softest has 73% of its kinetic energy on Ti, 14% on O and 13% on Ni, and moves the atoms mostly perpendicular to c. Ti moves furthest. Here q is in the reciprocal axes of the conventional cell.", "The spectrum has no gap wider than 6 cm⁻¹.", "The mean frequency is 359 cm⁻¹. By element it is 205 for Ni, 309 for Ti and 426 for O. At 298 K the root-mean-square displacement along one axis, averaged over all directions, is 0.067 Å for Ni, 0.064 Å for Ti and 0.073 Å for O.", "The zero-point energy is 66.7 meV per atom, and the vibrational free energy, with it, is 44 meV per atom at 298 K, −37 at 600 K and −199 at 1000 K. At 298 K the entropy is 17.6 and the heat capacity at constant volume 19.2 J/(K·mol of atoms), which is 77% of 3R. These leave out anharmonicity, thermal expansion and any part of the electrons or spins.", "Along (ζ, 0, 0), ζ = 0: 0 (×3), 182, 218 (×2), 223 (×2), 231, 263, 274 (×2), 280 (×2), 314 (×2), 354, 362, 406 (×2), 446 (×2), 454, 472, 520 (×2), 603 (×2), 667, 682; ζ = 3/4*: 102, 131, 157, 170, 175, 192, 201, 219, 239, 258, 266, 287, 295, 306, 324, 332, 348, 357, 395, 405, 428, 437, 468, 518, 551, 562, 610, 613, 672, 740; ζ = 3/2: 121, 145, 148, 167, 184, 186, 203, 207, 241, 252, 260, 284, 307, 313, 323, 334, 352, 355, 383, 408, 428, 440, 466, 484, 577, 590, 595, 649, 693, 715.", "Along (ζ, ζ, 0), ζ = 0: as above; ζ = 1/3*: 131, 147, 150, 172, 172, 194, 200, 221, 251, 268, 274, 286, 296, 307, 319, 331, 352, 359, 387, 397, 427, 438, 449, 462, 557, 581, 635, 662, 711, 717; ζ = 1/2: 121, 145, 148, 167, 184, 186, 203, 207, 241, 252, 260, 284, 307, 313, 323, 334, 352, 355, 383, 408, 428, 440, 466, 484, 577, 590, 595, 649, 693, 715.", "Along (0, 0, ζ), ζ = 0: as above; ζ = 3/4*: 77 (×2), 117, 181 (×2), 182, 225 (×2), 225, 273 (×2), 275, 293 (×2), 328 (×2), 346, 363, 394 (×2), 447 (×2), 463, 522, 534 (×2), 593 (×2), 663, 717; ζ = 3/2: 134 (×2), 134 (×2), 178, 202, 219 (×2), 228, 232, 288 (×2), 299 (×2), 337 (×2), 342, 371, 377 (×2), 449 (×2), 473, 554 (×2), 567, 575 (×2), 680, 735."]}, "run_times": {"this_calculation": ["The learned potential PET-OMat, relaxation, and finite-displacement phonons in a supercell (80 atoms, 60 displacements): 20 s on 4 vCPUs (AMD EPYC).", "phonopy, phonon spectrum and thermal properties from given force constants (10 atoms): 3 s on 4 vCPUs (Intel Xeon).", "phonopy, phonon dispersion from given force constants (10 atoms): 2 s on 4 vCPUs (Intel Xeon).", "Together these used 1.7 vCPU-minutes."]}}